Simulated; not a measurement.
{"formula": "Nd(IO3)3", "space_group": "P2_1/c", "property": "point defect", "of": {"defect": "Mg on Nd's site"}, "method": {"name": "HSE06 supercell at one k-point, with the atoms held where r²SCAN left them after a search in PBEsol, and corrected for its size", "program": "VASP 6.6.1, with our DFT code for the band gap and the permittivities, and pydefect 0.10.1 for the correction"}, "notes": ["Charges from +3 to −1 were calculated, in a supercell of 104 atoms whose images lie 10.7 Å apart. There, at one mean-value k-point, away from Γ, VASP relaxed 15 defect structures with PBEsol, and then, with r²SCAN, the best at each charge that the defect held. A relaxation stops, often at its first step in the second functional, once it is predicted to gain under 4 meV more in the first or 8 meV in the second, and that gain is counted. One that runs out of steps may have up to 50 meV left. The size correction (after Kumagai and Oba) uses a static permittivity of 8.8 to 15.2 by axis.", "This Mg has no valence electron left to give once the defect's charge is −1, so at +1 the further holes are on the host's atoms. Only the nearest neighbours are listed, so longer bonds may be left out.", "The remaining notes are on the crystal's structure and ground state.", "Nd is calculated as trivalent, with its 4f electrons held in the core, so their moment and levels are left out. Its PAW file is pslibrary's, regenerated with an added f projector that was set by agreement with VASP.", "The gap in r²SCAN is usually too narrow, but the 4f levels that are left out, above all Pr's and Tb's, can really lie inside a wide gap, and make the real one narrower still.", "The ground state's values with spin–orbit coupling are our DFT code's without it, plus the changes that VASP finds in r²SCAN, since our DFT code can't add it with our PAW files that hold 4f electrons in the core."], "caution": "Some of these results are doubtful; see the notes after them.", "structure": {"cell": {"a": 8.866, "b": 5.947, "c": 16.839, "beta": 114.56}, "sites": [["Nd", "4e", 0.1396, 0.2313, 0.0996], ["I", "4e", 0.0703, 0.1863, 0.3507], ["I", "4e", 0.3591, 0.6393, 0.5225], ["I", "4e", 0.4168, 0.5916, 0.801], ["O", "4e", 0.0609, 0.0528, 0.703], ["O", "4e", 0.0931, 0.0894, 0.458], ["O", "4e", 0.0952, 0.609, 0.67], ["O", "4e", 0.1349, 0.5975, 0.4911], ["O", "4e", 0.3338, 0.5892, 0.8829], ["O", "4e", 0.3428, 0.1834, 0.2548], ["O", "4e", 0.3595, 0.0859, 0.9471], ["O", "4e", 0.3702, 0.5003, 0.1329], ["O", "4e", 0.4028, 0.0304, 0.1194]], "relaxed_in": "r²SCAN", "starting_structure": "a calculated one from the Materials Project"}, "values": {"host_band_gap_eV": 4.91, "stable_charges": [2, 1, -1], "transition_levels": [{"charges": "+2/+1", "above_valence_band_eV": 1.03, "below_conduction_band_eV": 3.88}, {"charges": "+1/-1", "above_valence_band_eV": 1.16, "below_conduction_band_eV": 3.74}]}, "ground_state": {"method": "r²SCAN", "program": "our DFT code", "energy_above_hull_meV_per_atom": 0, "magnetic_order_without_4f_moments": "none"}, "notes_on_the_results": {"notes": ["VASP then ran HSE06 on five of the defect's structures and on the perfect cell, with the atoms held. Those are the states that were stable in r²SCAN or might become so, and the hybrid hasn't tested any other charge. The valence-band top is the perfect cell's highest level, moved by r²SCAN's step from its k-point to the true top, and the gap of 4.9 eV is HSE06's by our DFT code. These values leave out spin–orbit coupling, which narrows the ground state's gap by 0.09 eV. The 4f electrons of Nd are held in the core, so any band edge, level or trapping that they would bring is left out.", "As the Fermi level rises through the gap, the defect's charge goes from +2 to +1, then −1. (+2/+1) lies 1.03 eV above the valence-band top and 3.88 eV below the conduction-band bottom. (+1/−1) lies 1.16 eV above the valence-band top and 3.74 eV below the conduction-band bottom. It takes more than one electron at once (negative U), and there the charge 0 lies 0.40 eV higher.", "Counting from the valence-band top, the study from r²SCAN's energies, in the same gap, has (+2/+1) at 1.02 eV; (+1/−1) at 1.19 eV.", "At a charge of −1, it has 6 O at 2.07 to 2.45 Å, where Nd had 9 O at 2.41 to 2.84 Å (of which 3 O are now 2.87 to 3.37 Å away), and lies 0.4 Å off the site. At a charge of +1, it has 7 O at 2.08 to 2.47 Å, where Nd had 9 O at 2.41 to 2.84 Å (of which 2 O are now 3.27 Å away), and lies 0.5 Å off the site, and one O atom has moved 1.0 Å off its site, and two O have formed a bond of 1.46 Å. At a charge of +2, with one unpaired electron and 95% of the atoms' spin on two O, it has 6 O at 2.03 to 2.21 Å, where Nd had 9 O at 2.41 to 2.84 Å (of which 3 O are now 2.67 to 3.29 Å away), and lies 0.6 Å off the site, and one O atom has moved 1.3 Å towards the defect's site, and two O have formed a bond of 1.32 Å.", "At a charge of +2, HSE06 leaves a force of 1.3 eV/Å, net of any in the perfect cell, on an atom, so that state might gain up to some tenths of an eV by relaxing.", "HSE06 often makes so wide a gap too narrow, by a few tenths of an eV or, in the widest, by over 2 eV, so levels may lie further from one edge or both than is given, and one just inside the true gap may be missed."], "on_the_method": {"known_error": "Only two deep acceptors' levels were checked, which were 0.06 and 0.13 eV deeper than measured."}}, "run_times": {"this_property": ["Our DFT code, r²SCAN single point (52 atoms, 12 k-points): 10 s on 16 vCPUs (AMD EPYC).", "Our DFT code, HSE06 single point with band energies (52 atoms, 8 k-points, bands at 2 k-points): 5.0 min on 32 vCPUs (Intel Xeon).", "Our DFT code, r²SCAN single point with band energies (52 atoms, 30 k-points, bands at 4 k-points): 18 s on 16 vCPUs (Intel Xeon).", "Our DFT code, r²SCAN DFPT Γ-point phonons, permittivity and Born charges with their ground state (52 atoms, 12 k-points, 48-point k-mesh for the field's response in a reduced basis): 86 min on 16 vCPUs (AMD EPYC).", "pydefect, finite-size charge corrections, 29 runs: 2 to 7 s each on 4 vCPUs, summing to 86 s.", "Its runs, timed or not, include those on the perfect crystal, and the semilocal search for the defect's structures."]}}